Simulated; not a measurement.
{"material": "amorphous Ba₀.₈Nb₀.₂O₁.₁₁N₀.₁₂ on 4H-SiC", "family": "amorphous insulators on GaN and silicon carbide", "design": {"channel": "4H-SiC", "host": "Ba", "guest": "Nb", "share": 0.2, "nitrogen": 0.1}, "what": "one cell of amorphous Ba₀.₈Nb₀.₂O₁.₁₁N₀.₁₂", "formula": "Ba32Nb8N4O46", "method": "Quenched from the melt with the learned potential PET-MAD, which also gave the vibrations, and relaxed with its cell in r²SCAN (our DFT code). The gap with vibrations is from one snapshot, so its difference from the gap at rest is noisy. A gap is at Γ. It passes over one filled level for every 20 anions, and up to as many empty ones that are spread over fewer than ten atoms. The optical permittivity is from r²SCAN in VASP.", "check_against_measurements": {"summary": "Barriers for holes were compared with 18 photoemission values from three groups, mostly of simple oxides on GaN. A change of insulator within one group's values was 0.63 eV off, against 1.03 eV for predicting no change, but among the metal oxides alone it was hardly better than predicting no change. Barriers for electrons failed the same check (1.6 eV off, no better than no change), and oxynitrides, the interface's own dipole and the other properties are unchecked.", "properties": {"barrier for holes": {"bar": "missed, with an error in a change of 0.63 eV, where 0.5 was allowed and predicting no change gives 1.03", "least_change_taken_as_resolved": "0.65 eV"}}, "failed": {"barrier for electrons": "an error in a change of 1.63 eV, against a bar of 0.50 and 1.60 for predicting no change"}}, "known_limit": "Against 12 measured cases on GaN and SiC, ten of this method's conduction edges were within about 0.8 eV, as often high as low. MgO's was about 3 eV too low, and that of an oxide of Al and Ti 1.5 eV too high. So a change in the barrier for electrons between insulators was no better than predicting none.", "caveats": ["By our own rule, a cell is partly crystallised if its cations' strongest Bragg peak is over half a perfect crystal's. Glassy ones have 0.15 to 0.4 of it, and some lie between.", "The hybrid's gaps of these glasses can miss those of real films by about 2 eV either way. Silica's is 9.9 eV against a measured 8.9 (Afanas'ev and Stesmans, 2000), and MgO's barriers on GaN are 2.3 eV for holes and 0.1 for electrons, against a measured 1.2 and 2.8 (Supardan and colleagues, 2019)."], "quench_ps": 13.8, "partly_crystallised": false, "gap_ev": {"r2scan": 2.521, "hse06": 3.361, "dielectric_dependent_pbe0": 4.437, "dielectric_dependent_pbe0_with_vibrations": 4.124}, "cations": {"Ba": {"anions_around": 5.219, "median_bond_angstrom": 2.703}, "Nb": {"anions_around": 4.125, "median_bond_angstrom": 1.865}}, "largest_force_left_ev_angstrom": 0.02, "structure_from_learned_potential": {"lattice_angstrom": [[12.801, 0.0, 0.0], [0.0, 12.801, 0.0], [0.0, 0.0, 12.801]], "sites_fractional": [["Ba", 0.6857, 0.1104, 0.525], ["Ba", 0.5323, 0.8309, 0.946], ["N", 0.0983, 0.8467, 0.7271], ["O", 0.7806, 0.8129, 0.8799], ["Ba", 0.268, 0.7555, 0.3562], ["O", 0.2442, 0.712, 0.5972], ["Ba", 0.174, 0.0072, 0.8392], ["O", 0.5972, 0.6807, 0.0529], ["Ba", 0.9322, 0.2311, 0.3634], ["Ba", 0.5326, 0.1132, 0.0631], ["O", 0.7333, 0.9531, 0.3674], ["O", 0.4109, 0.1441, 0.2438], ["Ba", 0.2791, 0.0548, 0.1229], ["Nb", 0.5131, 0.331, 0.5938], ["O", 0.5992, 0.0204, 0.8929], ["O", 0.8027, 0.996, 0.6352], ["O", 0.3737, 0.6996, 0.1909], ["Ba", 0.7943, 0.9822, 0.9792], ["O", 0.5392, 0.0054, 0.597], ["O", 0.1219, 0.1145, 0.6675], ["Nb", 0.7573, 0.3426, 0.1126], ["O", 0.8706, 0.268, 0.558], ["O", 0.9685, 0.0724, 0.913], ["O", 0.8885, 0.3379, 0.7725], ["N", 0.1952, 0.8465, 0.1799], ["O", 0.0379, 0.5458, 0.0921], ["O", 0.6582, 0.9856, 0.1461], ["O", 0.0556, 0.3832, 0.3638], ["Nb", 0.9238, 0.3768, 0.6363], ["O", 0.604, 0.2515, 0.6757], ["Ba", 0.0104, 0.4416, 0.9277], ["Ba", 0.4322, 0.834, 0.5971], ["Ba", 0.918, 0.735, 0.7382], ["Ba", 0.6694, 0.8844, 0.7242], ["O", 0.0006, 0.0608, 0.4657], ["Ba", 0.5464, 0.8225, 0.2405], ["O", 0.8833, 0.3228, 0.1825], ["N", 0.1916, 0.9324, 0.5016], ["O", 0.2196, 0.1661, 0.4729], ["Ba", 0.2335, 0.291, 0.6536], ["O", 0.2629, 0.885, 0.9671], ["Ba", 0.2824, 0.7568, 0.8145], ["Ba", 0.4922, 0.534, 0.1286], ["O", 0.8788, 0.5072, 0.594], ["O", 0.4207, 0.8997, 0.1071], ["O", 0.4108, 0.3946, 0.6764], ["Ba", 0.0988, 0.5492, 0.4967], ["Ba", 0.3982, 0.0474, 0.4212], ["O", 0.0676, 0.3861, 0.629], ["O", 0.4462, 0.2389, 0.5061], ["O", 0.751, 0.7472, 0.6097], ["O", 0.3931, 0.4136, 0.9811], ["O", 0.209, 0.3435, 0.8493], ["Nb", 0.3003, 0.7992, 0.0933], ["O", 0.9645, 0.6153, 0.8777], ["Ba", 0.2278, 0.5347, 0.1667], ["Nb", 0.1316, 0.0656, 0.5281], ["O", 0.7046, 0.2273, 0.0411], ["Ba", 0.5204, 0.3085, 0.3139], ["Ba", 0.2249, 0.2828, 0.2953], ["Nb", 0.1384, 0.8144, 0.5929], ["Ba", 0.0519, 0.72, 0.016], ["O", 0.194, 0.3097, 0.0744], ["O", 0.4345, 0.8563, 0.3935], ["Nb", 0.747, 0.0427, 0.2514], ["O", 0.4823, 0.7228, 0.7767], ["N", 0.8805, 0.0428, 0.1946], ["O", 0.0221, 0.7451, 0.5347], ["Ba", 0.8534, 0.8653, 0.4972], ["O", 0.6543, 0.4122, 0.1866], ["Ba", 0.4607, 0.5335, 0.8194], ["O", 0.2497, 0.6777, 0.0097], ["Ba", 0.9597, 0.5164, 0.2604], ["O", 0.797, 0.4254, 0.0006], ["O", 0.3393, 0.94, 0.7402], ["O", 0.3734, 0.4186, 0.2559], ["O", 0.6471, 0.4998, 0.7967], ["Ba", 0.701, 0.3207, 0.8425], ["Ba", 0.687, 0.5693, 0.6113], ["Ba", 0.4645, 0.0855, 0.7614], ["Ba", 0.999, 0.1758, 0.0789], ["O", 0.7123, 0.1755, 0.3085], ["Ba", 0.745, 0.6227, 0.9396], ["O", 0.1279, 0.6084, 0.3215], ["O", 0.5831, 0.4195, 0.5058], ["O", 0.3454, 0.1767, 0.9482], ["Nb", 0.2892, 0.3117, 0.9651], ["Ba", 0.0439, 0.9548, 0.2831], ["O", 0.119, 0.1156, 0.2222], ["Ba", 0.9248, 0.1132, 0.7265]]}, "structure_after_r2scan": {"lattice_angstrom": [[12.873, -0.105, 0.245], [-0.105, 12.623, -0.643], [0.245, -0.643, 12.947]], "sites_fractional": [["Ba", 0.6934, 0.1253, 0.5413], ["Ba", 0.5546, 0.8252, 0.9347], ["N", 0.1, 0.8416, 0.7234], ["O", 0.7643, 0.8093, 0.8736], ["Ba", 0.2632, 0.765, 0.3409], ["O", 0.2497, 0.7141, 0.5756], ["Ba", 0.174, 0.0113, 0.8317], ["O", 0.5882, 0.6719, 0.0513], ["Ba", 0.9282, 0.2315, 0.3642], ["Ba", 0.5409, 0.1067, 0.08], ["O", 0.8014, 0.8947, 0.3167], ["O", 0.409, 0.1502, 0.2535], ["Ba", 0.2779, 0.0517, 0.1189], ["Nb", 0.5002, 0.3417, 0.6199], ["O", 0.5964, 0.0225, 0.8967], ["O", 0.8078, 0.0104, 0.6366], ["O", 0.3702, 0.6987, 0.1704], ["Ba", 0.7983, 0.9959, 0.9697], ["O", 0.5481, 0.0051, 0.5966], ["O", 0.1201, 0.1204, 0.6621], ["Nb", 0.7552, 0.341, 0.1177], ["O", 0.8619, 0.2837, 0.5574], ["O", 0.9767, 0.0826, 0.9084], ["O", 0.8808, 0.3409, 0.778], ["N", 0.197, 0.8416, 0.1674], ["O", 0.0434, 0.5554, 0.0862], ["O", 0.6636, 0.9702, 0.1425], ["O", 0.0528, 0.3864, 0.3591], ["Nb", 0.9124, 0.3922, 0.6486], ["O", 0.5861, 0.2567, 0.69], ["Ba", 0.008, 0.4417, 0.9223], ["Ba", 0.4461, 0.8317, 0.5766], ["Ba", 0.9164, 0.7192, 0.7273], ["Ba", 0.6756, 0.8987, 0.7182], ["O", 0.9958, 0.0631, 0.459], ["Ba", 0.5429, 0.8143, 0.2186], ["O", 0.8735, 0.3272, 0.1922], ["N", 0.1791, 0.9296, 0.4951], ["O", 0.2148, 0.1663, 0.4655], ["Ba", 0.225, 0.3029, 0.6543], ["O", 0.2541, 0.882, 0.9608], ["Ba", 0.2924, 0.7596, 0.7915], ["Ba", 0.4959, 0.5228, 0.1395], ["O", 0.8521, 0.5198, 0.6364], ["O", 0.423, 0.8979, 0.0928], ["O", 0.4004, 0.4126, 0.7068], ["Ba", 0.1248, 0.5401, 0.4837], ["Ba", 0.3993, 0.0547, 0.4219], ["O", 0.0571, 0.406, 0.6361], ["O", 0.4232, 0.2513, 0.5315], ["O", 0.7548, 0.7528, 0.6014], ["O", 0.3874, 0.4059, 0.9915], ["O", 0.2058, 0.3184, 0.8568], ["Nb", 0.3043, 0.7951, 0.0765], ["O", 0.9637, 0.6129, 0.8739], ["Ba", 0.2293, 0.5351, 0.147], ["Nb", 0.1248, 0.0682, 0.52], ["O", 0.7169, 0.2178, 0.038], ["Ba", 0.5049, 0.3244, 0.3384], ["Ba", 0.2225, 0.2849, 0.2958], ["Nb", 0.1395, 0.8114, 0.5863], ["Ba", 0.064, 0.7272, 0.0015], ["O", 0.196, 0.3053, 0.0824], ["O", 0.4359, 0.8597, 0.3844], ["Nb", 0.7649, 0.0099, 0.2449], ["O", 0.4981, 0.7163, 0.7593], ["N", 0.8839, 0.0417, 0.1702], ["O", 0.0261, 0.7305, 0.5326], ["Ba", 0.8666, 0.8621, 0.4959], ["O", 0.6399, 0.392, 0.1967], ["Ba", 0.453, 0.5518, 0.8617], ["O", 0.2645, 0.6679, 0.983], ["Ba", 0.9677, 0.5239, 0.2583], ["O", 0.7918, 0.4312, 0.0182], ["O", 0.3419, 0.9362, 0.7272], ["O", 0.3737, 0.4306, 0.27], ["O", 0.6375, 0.502, 0.825], ["Ba", 0.6919, 0.3251, 0.8513], ["Ba", 0.655, 0.593, 0.648], ["Ba", 0.4652, 0.0847, 0.7695], ["Ba", 0.0053, 0.1848, 0.0828], ["O", 0.7276, 0.1288, 0.3396], ["Ba", 0.7546, 0.6235, 0.9489], ["O", 0.136, 0.6051, 0.314], ["O", 0.5713, 0.4257, 0.533], ["O", 0.3441, 0.1635, 0.9517], ["Nb", 0.2869, 0.2991, 0.9682], ["Ba", 0.0324, 0.9511, 0.2677], ["O", 0.1136, 0.1161, 0.2188], ["Ba", 0.931, 0.1301, 0.7334]]}, "run_times": ["r²SCAN and HSE06 on the channel's crystal in our DFT code (8 atoms): 8 s on 16 vCPUs (Intel Xeon).", "melt, quench and vibrations of the glass with PET-MAD, 6 runs (90 atoms): 1,623 to 1,801 s each on 4 vCPUs (AMD EPYC).", "r²SCAN relaxation of the glass in our DFT code, 6 runs (90 atoms): 170 to 760 s each on 16 vCPUs (AMD EPYC, Intel Xeon).", "levels of the glass in our DFT code, once with HSE06 and twice with dielectric-dependent PBE0, 6 runs (90 atoms): 284 to 591 s each on 16 vCPUs (AMD EPYC, Intel Xeon).", "melt and quench of the insulator on the channel with PET-MAD, 10 runs (269 atoms): 977 to 3,625 s each on 16 vCPUs (AMD EPYC).", "r²SCAN relaxation of the stack in our DFT code, 10 runs (365 atoms): 337 to 816 s each on 16 vCPUs (AMD EPYC, Intel Xeon)."]}